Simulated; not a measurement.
{"step": "Al(CH3CH(CH2)CH3)(hfac)* → Al(hfac)* + CH3CH(CH2)CH3*", "abbreviations": {"CH3CH(CH2)CH3": "isobutyl, C4H9", "hfac": "hexafluoroacetylacetonate, C5HO2F6"}, "face": "θ-CuAl₂(001)", "about": "Part of a network of reactions for the thermal atomic layer deposition of CuAl2 on itself. The slab was cut from the crystal at rev-vdW-DF2's lattice (a = 6.044, c = 4.870 Å), and is 7.1 Å thick, with its lowest 55% of atoms held and Al outermost. In rev-vdW-DF2 it had the lowest surface energy of 29 endings of 9 low-index faces that aren't polar, each in its smallest cell, at chemical potentials midway between those of the film's equilibria with its two neighbouring solids. In rev-vdW-DF2's tests of this slab with Cl, CO and an adatom, a finer k-mesh than the energies' moved an energy of adsorption by up to 0.07 eV (5.8%), a wider cell (where the site was the same) by 0.02 eV (1.8%), and more held layers by 0.10 eV (8.0%), where the percentages are of those energies' mean size. The film is taken to be this form of the crystal, though it may grow in another, or be amorphous.", "method": "Plane-wave PAW DFT in our DFT code. rev-vdW-DF2 made the structures and vibrations, from starts that learned potentials proposed, and r²SCAN+rVV10, optB88-vdW and RPBE are single points on those structures. optB88-vdW is close kin to rev-vdW-DF2, so their agreement shows little, and RPBE has no dispersion, so it binds large fragments too weakly. A star marks what is adsorbed. Each fragment is alone in its cell on a clean face, where a film that grows is crowded and rough. Energies are electronic, with no zero-point energy unless they say so. The slab is Al80Cu30, with its lowest 60 atoms held, in a cell of 1.83 nm² by 25 Å, with a dipole correction. Its k-mesh is 2×2 shifted for structures and 3×3 for energies, which are extrapolated from a Gaussian smearing of 0.2 eV. Each energy had a search for lower electronic states. rev-vdW-DF2's also tested for a magnet, and the other methods have spin only where it found one. Wavenumbers are with the slab held still, so by the reduced mass the stretch of a bond to one of its atoms is too low, by up to about half where that atom is much the lighter. Reactants and products are each at their lowest found, and apart, from runs that aren't among those timed here. Atoms count as bonded within 1.22 times the sum of their covalent radii plus 0.1 Å, and hollows of different stacking aren't told apart.", "search": "The learned potential PET-MAD began 18 scans and 40 guesses with the bonds half made, and refined the lowest, which it also tried at 24 other places. Another learned potential climbed from 32 copies of the lowest tops. DFT tried 3 of the lowest paths, and a lower one may exist. Moves between sites and conformers are taken to be faster than the step. One calculator jumped between all these structures, which is the likely cause of any warning on its trajectory's energy.", "known_errors": ["Against 15 barriers of small molecules on Ru, Rh, Ir and NiAl, derived from measurements (three are those of functionals that match molecular beams, one of them RPBE), the mean absolute error was 0.41 eV (46% of the mean size) in rev-vdW-DF2, 0.50 (55%) in r²SCAN+rVV10, 0.35 (39%) in optB88-vdW and 0.16 (18%) in RPBE. On average rev-vdW-DF2 put the 7 from the gas 0.56 eV (77%) too low, the 5 splittings on the surface 0.29 eV (31%) too low and the 3 recombinations 0.28 eV (22%) too high. In rev-vdW-DF2, 29 differences between them of over 0.2 eV (0.87 on average) were 58% off, and 86% had the right sign. So rev-vdW-DF2 missed our pass mark (0.2 eV and 25%, with differences under 50% off and 85% right in sign). RPBE met it. Trends between faces are barely tested. No measured case had a halogen, a precursor or a large ligand, or was on Mo or a silicide.", "In all 26 whole reactions that were checked against tabulated enthalpies (of metal halides, carbonyls and RuO₄), all four methods put the way from the gaseous precursor to the film too far uphill, by a mean 1.6 to 1.9 eV a molecule (47% to 57% of the mean size). Their spread doesn't show this error, and how it's shared among the steps is unknown.", "A random 162 steps were searched again on PET-MAD alone, about three times as hard and from another seed. In rev-vdW-DF2 its top was over 0.1 eV lower (about 14% of a typical barrier) in 24, and that much higher in 11. Only 10 of the lower ones were converged saddles that lead to the products, and those were at most 0.5 eV lower.", "As a test of the program alone, VASP made r²SCAN+rVV10 single points on the same structures for 1099 steps of smaller fragments without spin. Its barriers differed from our DFT code's by a mean 0.004 eV (0.6% of their mean size), and by at most 0.03."], "outcome": "The top is a saddle that was converged on DFT's forces, with a negative curvature along its mode. DFT relaxations from its two sides gave the structures before and after it. Those could stop at 0.05 eV/Å, so either may be a shelf and no true minimum.", "top_above_the_reactants_eV": {"rev-vdW-DF2": 1.22, "r²SCAN+rVV10": 1.37, "optB88-vdW": 1.24, "RPBE": 1.06, "range": "0.31 eV, 25% of their mean size (0.15 eV without RPBE)"}, "reaction_energy_eV": {"rev-vdW-DF2": 0.94, "r²SCAN+rVV10": 0.98, "optB88-vdW": 1.02, "RPBE": 0.95, "range": "0.08 eV, 8% of their mean size (0.08 eV without RPBE)", "signs": "agree"}, "rates": {"about": "By transition-state theory, at kT/h over the highest in free energy of the top and the two sides, with no tunnelling, diffusion or count of equivalent paths. Where two fragments meet, a constant is per site, and is to be multiplied by both coverages. The adsorbate's atoms vibrate harmonically on a rigid slab, with imaginary modes and those under 50 cm⁻¹ raised to that, which understates the entropy of what is loosely bound.", "°C": [200, 300, 400], "forward": {"rev-vdW-DF2_zero_point_change_to_the_top_eV": -0.05, "rev-vdW-DF2_prefactor_over_the_top_at_300_°C_per_s": "8.2e+12", "log10_rate_constant_per_s": {"rev-vdW-DF2": [0.4, 2.6, 4.2], "r²SCAN+rVV10": [-1.3, 1.2, 3.0], "optB88-vdW": [0.1, 2.4, 4.0], "RPBE": [2.1, 4.0, 5.4], "range": [3.4, 2.8, 2.4], "range_without_RPBE": [1.7, 1.4, 1.2]}}, "backward": {"rev-vdW-DF2_zero_point_change_to_the_top_eV": 0.0, "rev-vdW-DF2_prefactor_over_the_top_at_300_°C_per_s": "2.8e+12", "log10_rate_constant_per_s": {"rev-vdW-DF2": [9.5, 10.0, 10.4], "r²SCAN+rVV10": [8.3, 9.0, 9.5], "optB88-vdW": [10.0, 10.5, 10.8], "RPBE": [11.3, 11.5, 11.6], "range": [3.0, 2.5, 2.1], "range_without_RPBE": [1.7, 1.5, 1.3]}}}, "in_rev-vdW-DF2": {"apart": {"Al(CH3CH(CH2)CH3)(hfac)*": "Al to 3 Al; O to 1 Al (×2); C to 1 Al", "Al(hfac)*": "Al to 4 Al and 1 Cu; O to 1 Al (×2); C to 1 Al", "CH3CH(CH2)CH3*": "C to 1 Al"}, "along_the_path": {"before": {"eV_against_the_top_on_the_structures_mesh": -1.19, "parting_Al1–C2_Å": 1.96, "bonded": "Al to 3 Al; O to 1 Al (×2); C to 1 Al"}, "top": {"eV_against_the_top_on_the_structures_mesh": 0.0, "parting_Al1–C2_Å": 3.19, "bonded": "Al to 2 Al; C to 1 Al (×2); O to 1 Al"}, "after": {"eV_against_the_top_on_the_structures_mesh": -0.12, "parting_Al1–C2_Å": 4.18, "bonded": "Al to 3 Al and 1 Cu; C to 1 Al (×2); O to 1 Al"}}, "at_the_top": {"bonds_to_the_slab_Å": {"Al1–Al(s)": [2.48, 3.01], "C2–Al(s)": [2.04], "C19–Al(s)": [2.15], "O20–Al(s)": [1.98]}, "own_bonds_Å": {"C2–C5": 1.54, "C5–C7": 1.53, "C5–C11": 1.53, "Al1–O15": 1.75, "O15–C16": 1.35, "C16–C17": 1.35, "C17–C19": 1.49, "Al1–O20": 1.82, "C19–O20": 1.48, "C19–C21": 1.52, "C21–F22": 1.36, "C21–F23": 1.37, "C21–F24": 1.36, "C16–C25": 1.52, "C25–F26": 1.35, "C25–F27": 1.36, "C25–F28": 1.35}, "bader_charge_e": -2.21, "bader_charges_e": {"Al1": 1.14, "C2": -0.64, "C5": 0.08, "C7": 0.01, "C11": 0.03, "O15": -1.33, "C16": 0.57, "C17": -0.06, "C19": -0.06, "O20": -1.41, "C21": 1.69, "F22": -0.62, "F23": -0.66, "F24": -0.64, "C25": 1.73, "F26": -0.62, "F27": -0.64, "F28": -0.63}, "work_function_eV": {"clean": 4.06, "with_it": 4.48}, "largest_move_of_a_slab_atom_Å": 0.63, "wavenumbers_cm-1": "11i 31 36 37 42 52 55 60 68 92 106 114 124 142 157 168 216 227 234 247 267 286 293 311 357 362 377 379 396 427 489 503 528 533 541 573 600 624 651 680 723 740 780 796 801 849 886 918 920 934 971 1003 1034 1042 1063 1078 1102 1119 1132 1147 1162 1167 1249 1292 1294 1330 1338 1358 1368 1415 1434 1446 1447 1614 2765 2853 2876 2905 2930 2938 2991 2995 3002 3100", "structure_Å": "Al1 0.00 0.00 2.04; C2 -3.15 0.17 2.49; H3 -2.20 0.54 2.96; H4 -3.86 1.00 2.68; C5 -3.61 -1.09 3.24; H6 -4.40 -1.58 2.63; C7 -2.47 -2.09 3.41; H8 -1.67 -1.67 4.05; H9 -2.81 -3.03 3.88; H10 -2.01 -2.36 2.44; C11 -4.22 -0.74 4.60; H12 -3.48 -0.24 5.24; H13 -5.08 -0.07 4.49; H14 -4.56 -1.65 5.13; O15 0.99 -0.44 3.41; C16 2.16 0.24 3.49; C17 2.41 1.47 2.99; H18 3.41 1.87 3.15; C19 1.48 2.39 2.26; O20 0.15 1.82 1.99; C21 1.27 3.61 3.16; F22 0.76 3.30 4.37; F23 0.41 4.54 2.63; F24 2.45 4.25 3.36; C25 3.24 -0.56 4.18; F26 2.85 -0.91 5.43; F27 3.51 -1.72 3.51; F28 4.40 0.12 4.29; Al(s) -0.47 2.32 0.18; Al(s) -0.36 -0.97 -0.21; Al(s) -3.07 0.07 0.46; Al(s) 2.45 2.72 0.36"}}, "notes": ["Whatever has over nine atoms other than H is in a wider cell than the rest. Each energy is taken against its own cell's clean slab."], "run_times": ["a search for a fragment's poses with the learned potential PET-MAD (138 atoms): 1,527 s on 16 vCPUs (AMD EPYC).", "a search for a step's saddles with the learned potential PET-MAD (138 atoms): 2,327 s on 16 vCPUs (AMD EPYC).", "rev-vdW-DF2 search for a saddle and its ends in our DFT code, with the learned potential PET-MAD choosing the steps, 2 runs (138 atoms): 263 to 1,296 s each on 16 vCPUs (AMD EPYC).", "rev-vdW-DF2 relaxation of a slab in our DFT code (110 atoms): 31 s on 16 vCPUs (AMD EPYC).", "rev-vdW-DF2 single point on a slab in our DFT code, with a search for lower electronic states, 3 runs (110 to 138 atoms): 31 to 458 s each on 16 vCPUs (AMD EPYC, Intel Xeon).", "r²SCAN+rVV10 single point on a slab in our DFT code, with a search for lower electronic states, 2 runs (110 to 138 atoms): 165 to 345 s each on 16 vCPUs (AMD EPYC, Intel Xeon).", "optB88-vdW single point on a slab in our DFT code, with a search for lower electronic states, 2 runs (110 to 138 atoms): 66 to 112 s each on 16 vCPUs (AMD EPYC).", "RPBE single point on a slab in our DFT code, with a search for lower electronic states, 2 runs (110 to 138 atoms): 41 to 82 s each on 16 vCPUs (AMD EPYC).", "searches for saddles and their ends with a learned potential, and not DFT (138 atoms): 45 s on one shared H100.", "rev-vdW-DF2 force constants of an adsorbate by finite differences in our DFT code, 5 runs (138 atoms): 630 to 1,766 s each on 16 vCPUs (AMD EPYC, Intel Xeon)."]}